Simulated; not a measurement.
{"formula": "Ti2Ni2Sn", "space_group": "P4_2/mnm", "property": "optical response and colour of a metal", "method": {"name": "r²SCAN", "program": "dft", "known_error": "In our tests on 21 metals, its reflectance near 633 nm missed the measured one by 4 percentage points in the median, but by 19 to 28 in copper, TiN and AuAl₂, and in an earlier test by 38 in VN."}, "notes": ["The spectrum is that of independent particles, without local fields or spin–orbit coupling. The free electrons' damping isn't calculated, but taken as 0.1 eV. The transitions between bands are smeared by 0.1 eV, and their lifetimes, which would smooth peaks and dips, are left out.", "A reflectance is a flat surface's at normal incidence, and the colour is that of its mirror reflection in daylight. They and ε are means over polarisations. The film is free-standing and has that mean ε, and the sunlight is AM1.5G. The sphere is far smaller than the wavelength, and a value for a range is a mean over photon energy.", "The lowest plasmon is taken as the first energy at which ε₁ rises through zero with an ε₂ under 2, or under 5 if that zero is sharp. The strongest peak of energy loss can lie far higher. Over 8 eV ε₁ often grazes zero, so the plasmon can be many eV wide, and another zero could have counted. Its energy hasn't been tested against measurement."], "caution": "The crystal's structure or ground state is in some doubt; see the notes after the results.", "structure": {"cell": {"a": 6.767, "c": 6.413}, "sites": [["Ti", "4f", 0.1453, 0.1453, 0], ["Ti", "4g", 0.3168, 0.6832, 0], ["Ni", "8j", 0.3722, 0.3722, 0.2056], ["Sn", "4d", 0, 0.5, 0.25]], "relaxed_in": "r²SCAN", "starting_structure": "a calculated one from the Materials Cloud three-dimensional crystals database, as copied in the data set Massive Atomic Diversity"}, "values": {"unscreened_plasma_energy_of_free_electrons_eV": 1.95, "least_unscreened_plasma_energy_over_polarisations_eV": 1.84, "polarisation_of_plasmon_and_onset": "along c", "lowest_plasmon_eV": 16.38, "interband_onset_eV": null, "reflectance_percent": {"450 nm": 55, "550 nm": 58, "633 nm": 59, "650 nm": 61}, "permittivity_at_633_nm": {"ε1": -1.8, "ε2": 27}, "interband_ε2": {"0.5 eV": 50, "0.75 eV": 52, "1 eV": 45, "1.25 eV": 38, "1.5 eV": 38, "2 eV": 27, "3 eV": 18, "5 eV": 9.9}, "plasmonic_quality_−ε1/ε2_at_633_nm": 0.07, "colour_CIELAB": {"L*": 80, "a*": 2, "b*": 2, "C*": 3}, "sunlight_absorbed_by_an_opaque_piece_percent": 40, "daylight_through_a_10_nm_film_percent": 18, "width_of_hyperbolic_range_eV": 0.0, "absorption_of_a_small_sphere_in_water_um2_per_um3": {"400 to 700 nm": 12, "700 to 1350 nm": 3.3}, "mean_interband_ε2_from_800_to_2500_nm": 45}, "ground_state": {"method": "r²SCAN", "program": "dft", "energy_above_hull_meV_per_atom": 13, "magnetic_order": "none"}, "notes_on_the_results": {"notes": ["The free electrons' plasma energy is 1.95 eV (1.8 across c and 2.1 along c). The plasmon is given for light polarised along c, where the crystal conducts best. That polarisation's ε₁ first rises through zero at 0.24 eV, but with an ε₂ of 108 that is too damped to count as a plasmon. The lowest zero that is sharp, or has little loss, is the plasmon at 16.38 eV.", "Up to 8 eV, the mean ε₂ of the transitions between bands has a local peak of 58 at 0.6 eV. For light polarised along c, the ε₂ of the transitions between bands is already over 1 at 0.3 eV, the lowest energy that is looked at, so no onset is given. A clear window, in which it stays under 1 just above the plasmon, is looked for only where the plasmon lies under 5 eV.", "At 633 nm, by axis, ε is −3.8 + 30i across c and 2.2 + 23i along c. Depending on the polarisation, it reflects 62% across c and 54% along c, a contrast of 8 points.", "The absorption of a small sphere of it in water has no strong, clear peak between 0.5 and 5 eV, but rises to 56 μm² per μm³ by 5 eV. The sphere's plasmon needs ε₁ near −3.5 and a small ε₂.", "From 1.75 eV to 2.62 eV, ε₁ is negative for one polarisation and positive for another, and that is the widest of several such stretches. But to count as hyperbolic it has to be larger in size than ε₂ in both, and no such range is 0.05 eV wide. Within that stretch it comes nearest at 2.14 eV, where ε is −3.1 + 27i across c and 2.5 + 22i along c.", "The remaining notes are on the crystal's structure and ground state.", "Learned potentials relaxed some other structures of this formula and put them higher, and DFT didn't calculate them, so one may still be lower."]}, "run_times": {"this_property": ["r²SCAN single point with independent-particle optics (20 atoms, 200 k-points, 170 empty bands): 71 min on 4 vCPUs (AMD EPYC)."]}}